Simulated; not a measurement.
{"film": "amorphous In–Zn oxide (In:Zn = 1:1)", "defect": "one H in an oxygen vacancy", "method": "Plane-wave PAW DFT in our DFT code, at the one k-point (¼, ¼, ¼) and at the film's own fixed lattice. r²SCAN found the structures, with the middle of a smooth cutoff at 330 eV in the searches and then at 540 eV. HSE06, DD-PBE0 and HISS are single points at those structures, at 510 eV. DD-PBE0 has 1/ε∞ = 0.248 of exact exchange, by the film's calculated ε∞, and HISS is a double range-separated hybrid. An even number of electrons was relaxed without spin, and then tested for a lower magnetic state in r²SCAN, but in the hybrids only at saddles with a narrow gap. \"HSE06, relaxed\" is no single point, but has each structure converged again in HSE06. At each charge DFT relaxed starting structures about the site, and for a full shell that stayed there a learned potential proposed more. The lowest form at the site was taken, which needn't be the lowest in the cell. Where hops were searched, it then settled, step by step, into any lower minimum that it reaches with its electrons kept, either over less than 0.2 eV or, if that minimum is no hop away, by a way no higher than its lowest hop. Values are for the settled form unless they say otherwise. Only forms with the H on metal were searched, and a hydroxyl beside trapped electrons may lie lower. Further electrons count as the defect's if a metal within 4.2 Å of the H has a good share of them, so their trap may be a new bond beside it. Some starts at −1 moved metals or an O by 1 to 3 Å to make room for one, and how fast such a form arises is unknown. The learned potential followed up only the first round of those starts, and only where that gave a new or lower form. A formation energy has the Fermi level at the conduction edge, counts O from ½O₂ and H from ½H₂ at rest, and has Kumagai and Oba's correction for a charge's images. A level (q/q′) is the Fermi level at which those charges tie. Levels are counted from the same method's conduction edge in the perfect cell, with its atoms at rest, so a negative one is in the gap and a positive one in the band. A hop moves an O or H by over 1.5 Å to another site, or changes what an H is bonded to. It keeps any trapped electrons at every minimum and saddle on its way, and in r²SCAN has a barrier back of at least 0.15 eV. Its barrier is r²SCAN's highest saddle over the start, with no zero-point energy or correction for images. Where it has several, those within 0.1 eV of that one were tested too, and some lower ones, as where its prefactor is large. Its rate adds the waiting time over any of them that lengthens the wait by a quarter or more in some method. An untested one may still be the slowest. A rate is along that one way, and counts no time in any minimum but the start. A hop's end may fall further. A single hop may be undone, so these aren't the activation energies of diffusion. Rates are from harmonic transition-state theory with quantum modes and no thermal expansion, times Skodje and Truhlar's tunnelling factor for a parabolic barrier. A prefactor is one saddle's rate divided by exp(−barrier/kT), so it includes the zero-point energy, which the barrier leaves out. Every method's rate has r²SCAN's prefactor, in which any other mode within 15 cm⁻¹ of zero counts as 15. A site that has no such form, as one that traps nothing, has no value. A hop is a site's lowest of its sort in r²SCAN, even where the defect would sooner ionise. A site has no value where none of that sort was converged, and may have none where its search suggests a lower one, so those that have one needn't be typical. Nor has it one in a method in which the hop is shallow, with a filled level at its start or a counted saddle over the conduction edge or within 0.3 eV of it. Two sites of a cell that give the same values, as where they lead to one form, count once. Each quantity is over the sites that have it in all the methods shown, and a method that lacks over a fifth of its sites isn't shown. Sites are grouped by the metals about the vacant site, the hydroxyl's O or the hydride, and for a level about the O that was taken out.", "film's_making": "The film is modelled by 7 cubic, periodic and stoichiometric cells of 162 atoms, with no surface and no hydrogen of their own. A learned potential cooled each from a melt, at 10 K/ps from 1,900 to 700 K, at no pressure. 5 more of this film's cells were dropped for beginning to crystallise. r²SCAN relaxed the cells to zero pressure, though a cube keeps a shear stress of about 1 GPa, and aged them: it put a vacancy (neutral, and +2) or a proton at each O, or a hydride beside each metal atom, relaxed, undid that and relaxed again, and kept any form that was over 0.04 eV lower with no O–O or metal–metal bond. A wider search can still find lower ones. A sputtered or ALD film isn't made so, and its structure may differ.", "known_errors": {"levels": "At 34 sites r²SCAN's search was repeated with twice the effort and another seed. Of their 60 forms, 49 kept their energy within 0.05 eV. Seven came out lower, by up to 0.4 eV (about 30% of r²SCAN's gap), and four higher, by up to 0.75. Forms in five compositions were relaxed again in cells eight times as large, in r²SCAN at the lower cutoff and with no new search. Some bare vacancies then gave their electrons to the band, and fell by 0.4 to 1.5 eV (30% of r²SCAN's gap or more), so the small cell can hold forms that a film wouldn't. They were all three neutral ones whose filled level lay within 0.3 eV of the conduction edge, three of 13 from there to 0.7, and seven of nine at +1 within 0.6, but none of 13 deeper forms. With electrons kept at the defect, 39 levels moved by 0.05 eV (root mean square; 4% of that gap), and 81 formation energies by 0.06, but 20 others, in which more than five atoms move over 0.5 Å, by 0.18 (15%). At the same structures, 16 r²SCAN levels differed in VASP by 0.04 eV, and 40 formation energies by 0.07 (root mean squares; 3 and 5% of the gap). From each method's conduction edge, 29 levels lay on average 0.57 eV higher in r²SCAN than in the RPA with G₀W₀'s edge, and 0.40 higher in HSE06 (19 and 14% of G₀W₀'s gap). DD-PBE0's and HISS's differed from the RPA's by 2 and 5% of it (root mean squares), though their gaps are 17% wider. Those tests were made before starts that rearrange the film were added at −1. With about twice the starts, that form's energy then stayed within 0.05 eV at 11 of 16 sites, fell at two, by up to 0.7 eV (about half of r²SCAN's gap), and rose at three, by up to 0.5. In cells eight times as large, 20 forms with two electrons trapped beside one H were relaxed again too. Five of the nine whose filled level lay over r²SCAN's conduction edge or within 0.3 eV of it gave them to the band, but none of 11 deeper ones. With their electrons kept, their levels moved by 0.05 eV (root mean square; 3% of r²SCAN's gap). ", "hops": "At 34 sites r²SCAN's search was repeated with twice the effort and another seed. Of their 50 lowest barriers, 37 stayed within 0.05 eV. The rest moved by a median of 24%, and three several-fold, mostly as the defect began in another form. At the full cutoff and with opposite finite differences, 12 hops' r²SCAN prefactors moved by 0.08 of a decade (root mean square; 20%), but the harmonic approximation itself wasn't tested. Converged again in cells eight times as large, in r²SCAN at the lower cutoff, 61 barriers moved by 0.10 eV (root mean square; 12% of their mean), and most where the defect rearranges the film widely. Nine more had saddles whose filled level lay over r²SCAN's conduction edge or within 0.3 eV of it, and at least four of those ionised. Even with their electrons kept at the defect, the nine fell by 25% on average (17% in HSE06 at those structures), and two by over 75%. At the same structures, 31 r²SCAN barriers differed in VASP by 0.05 eV (root mean square; 6%). Against the RPA at the same structures, 36 barriers of defects with H were on average 12% lower in r²SCAN, and 7 to 8% in HSE06 and DD-PBE0, while HISS's scattered by 12%. For 24 of bare vacancies, the root mean square difference was 5% in HSE06 and DD-PBE0, 10% in r²SCAN and 14% in HISS."}, "lab_check": {"levels": "We found no measured thermodynamic level or formation energy of this defect in an amorphous film, so those and their trends with composition are unchecked. In crystalline ZnO, r²SCAN makes H on an O site a shallow donor, as is observed. Five of hydrogen's harmonic wavenumbers in crystalline ZnO and In₂O₃ were 5.3% from measured ones in r²SCAN (root mean square, with the stretches' anharmonicity taken out), which just misses our bar of 5%. This defect's two were 8% low and 5% high. HSE06's gap of amorphous InGaZnO₄ is 21% under measured ones, and DD-PBE0's and HISS's are 8 to 9% over.", "hops": "We found no measured barrier or rate that is known to be this defect's, so these values are unchecked. Models of films' anneals and transistors' drift that were built on like calculations have missed their tests against measurements."}, "density_g/cm³": 6.32, "sites": "21 in 7 cells, each chosen at random, apart from its cell's others", "mean_gap_eV": {"r²SCAN": 0.9}, "sites_that_trap_no_further_electrons_in_r²SCAN,_which_alone_searched_them": 0, "other_sites_by_their_stable_charge_at_the_conduction_edge,_before_any_hop": {"r²SCAN": {"+1": 21}}, "sites_whose_lowest_way_out_found_in_r²SCAN_is_to_ionise,_by_charge": {"+1": 4}, "the level (+1/−1) from the conduction edge, in eV": {"sites": 17, "mean": {"r²SCAN": 1.19}, "standard_deviation": {"r²SCAN": 0.32}, "least": {"r²SCAN": 0.81}, "note": "At 13 of those 17 sites it rests on a form that is shallow in r²SCAN, with a filled level over the conduction edge or within 0.3 eV of it, and half or more of such forms ionised in a larger cell."}, "the level (+1/−1) from the conduction edge once each charge has made the most downhill of its lowest few hops, if any, in eV": {"sites": 19, "mean": {"r²SCAN": 1.28}, "standard_deviation": {"r²SCAN": 0.28}, "least": {"r²SCAN": 0.81}, "note": "At 15 of those 19 sites it rests on a form that is shallow in r²SCAN, with a filled level over the conduction edge or within 0.3 eV of it, and half or more of such forms ionised in a larger cell."}, "the trapped electrons' Kohn–Sham level, where it's the highest filled one, at charge −1, from the conduction edge, in eV": {"sites": 19, "mean": {"r²SCAN": -0.04}, "standard_deviation": {"r²SCAN": 0.29}, "least": {"r²SCAN": -0.68}, "most": {"r²SCAN": 0.41}, "note": "It leaves out any site whose level is buried in the valence band in one of these methods, and so may be too shallow. At 15 of those 19 sites it rests on a form that is shallow in r²SCAN, with a filled level over the conduction edge or within 0.3 eV of it, and half or more of such forms ionised in a larger cell."}, "the energy of filling the same site's vacancy from H₂, from charge 0 to +1, for each H and with electrons at the conduction edge, in eV": {"sites": 17, "mean": {"r²SCAN": -0.8}, "standard_deviation": {"r²SCAN": 0.28}, "most": {"r²SCAN": -0.46}}, "the energy of filling the same site's vacancy from H₂, from charge +2 to +1, for each H and with electrons at the conduction edge, in eV": {"sites": 18, "mean": {"r²SCAN": -0.15}, "standard_deviation": {"r²SCAN": 0.36}, "least": {"r²SCAN": -0.85}, "most": {"r²SCAN": 0.4}}, "the barrier of the lowest hop found at charge +1 (from H on metal to a hydroxyl), in eV": {"sites": 17, "mean": {"r²SCAN": 1.15}, "standard_deviation": {"r²SCAN": 0.26}, "least": {"r²SCAN": 0.66}, "most": {"r²SCAN": 1.67}, "note": "In r²SCAN the defect would probably ionise first at 2 of them."}, "log10 of the rate per second of the lowest hop found at charge +1 (from H on metal to a hydroxyl), at 100 °C": {"sites": 17, "standard_deviation": {"r²SCAN": 3.5}}, "log10 of the rate per second of the lowest hop found at charge +1 (from H on metal to a hydroxyl), at 250 °C": {"sites": 17, "mean": {"r²SCAN": 2.8}, "standard_deviation": {"r²SCAN": 2.5}}, "log10 of the rate per second of the lowest hop found at charge +1 (from H on metal to a hydroxyl), at 400 °C": {"sites": 17, "mean": {"r²SCAN": 5.1}, "standard_deviation": {"r²SCAN": 2.0}}, "the barrier of the lowest hop found at charge +1 (H moves among the metals), in eV": {"sites": 9, "mean": {"r²SCAN": 1.37}, "standard_deviation": {"r²SCAN": 0.45}, "least": {"r²SCAN": 0.72}, "most": {"r²SCAN": 2.12}, "note": "In r²SCAN the defect would probably ionise first at 1 of them."}, "log10 of the rate per second of the lowest hop found at charge +1 (H moves among the metals), at 100 °C": {"sites": 9, "mean": {"r²SCAN": -5.1}, "standard_deviation": {"r²SCAN": 5.9}}, "log10 of the rate per second of the lowest hop found at charge +1 (H moves among the metals), at 250 °C": {"sites": 9, "mean": {"r²SCAN": 0.3}, "standard_deviation": {"r²SCAN": 4.2}}, "log10 of the rate per second of the lowest hop found at charge +1 (H moves among the metals), at 400 °C": {"sites": 9, "mean": {"r²SCAN": 3.2}, "standard_deviation": {"r²SCAN": 3.2}}}